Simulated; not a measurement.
{"reaction": "[Cu(C₂H₃O₂)₂(H₂O)₃] + e⁻ ⇌ [Cu(C₂H₃O₂)₂]⁻ + 3 H₂O", "what": "Reduction of Cu(II) with 2 × acetate, at a net charge of 0, to Cu(I), with no proton", "ligand": {"name": "acetate", "as_a_neutral_molecule": "C₂H₄O₂", "SMILES_without_its_movable_protons,_and_with_its_donors_numbered": "[O-:1]C(C)=[O:2]"}, "about": "An equilibrium in water at 25 °C and infinite dilution, of the sort that decides what wet etches, cleans and polishes dissolve and keep in solution. A complex here has one central atom, and is given in its lowest form found, with whatever number of bound waters that has. Ions and ligands are crossed to fill series, so many of these species would really precipitate, polymerise or react further, or form too slowly to be seen, and none of that is considered.", "series": ["Reduction of M(II) with 2 × acetate, at a net charge of 0, to M(I), with no proton", "Reduction of Cu(II) with 2 × L, at a net charge of 0, to Cu(I), with no proton", "Reduction of Cu(II) with n × acetate, at a net charge of +2 − n, to Cu(I), with no proton", "Reduction of Cu(II) with 2 × acetate, at a net charge of q, to Cu(I), with no proton"], "method": {"solvent": "There are two models of the water, both inside a continuum. The fuller one gives each solute 12 explicit outer waters, beyond any that are bound to its centre. The other has no outer waters. The continuum has no hydrogen bonds, and hydrates small or highly charged ions too weakly, so without outer waters a reaction that neutralises charge is often too favourable by many powers of ten.", "structures": "The learned potential OrbMol-v2, with a cheap continuum and corrections from DFT, searched the number of bound waters, the donors, the protons' places, the shape and the conformation. The lowest forms were then relaxed in B3LYP-D4 by PySCF, in C-PCM water with SMD's radii, with def2-SVP on H to F, def2-TZVP on heavier atoms (less the main groups' f functions), and diffuse functions on N, chalcogens and halogens. They were ranked by their free energy in ωB97M-V, the main method, less 8 kJ/mol for each bound water, which is our estimate of its gain from outer waters. The lowest was given outer waters, as were any close second and any likely form with one or two more bound waters, which may last only among outer ones. The lowest of those was then taken, by that method and the potential's vibrations, or by DFT's own where those were in doubt. It's used in every method. The model with no outer waters uses the form from which that cluster was begun, which needn't be its own lowest. Except under its clusters, a species is described below as it is with no outer waters.", "outer_waters": "The learned potential searched about 250 arrangements of the outer waters on that form, and B3LYP-D4 relaxed the whole of the likeliest cluster in which the solute keeps its protons and ligands. Its vibrations are from one-sided differences of DFT's forces, less the potential's estimate of their anharmonic error. A solute X has the chemical potential of X(H₂O)₁₂, less that of (H₂O)₁₂ at a twelfth of the liquid's concentration. One minimum so stands for the liquid's many arrangements. Bound waters may come off as it relaxes, which leaves more than 12 outer ones, and those further ones are subtracted at water's own chemical potential. The solute's conformation isn't searched again among the waters, so it may keep an inner hydrogen bond that they would really open. A free ligand, or an ion with only water's ligands, usually has the mean of two or three independent searches. Any CCSD(T) value with outer waters is ωB97M-V's, plus what CCSD(T) changes in the reaction without them, in which each proton is for this counted as H₃O⁺ less H₂O. There is none if a species has another form among the waters.", "free_energies": "All methods share the terms for nuclear motion: a rigid rotor with B3LYP-D4's unscaled harmonic vibrations, from differences of its forces, with Grimme's free-rotor entropy for modes under about 100 cm⁻¹. Small imaginary wavenumbers, which waters' nearly free turns often give, count as real. The terms include the spin's multiplicity and the symmetry number, which for a complex and its clusters is that of its donors on the nearest ideal polyhedron, halved if it's chiral and its ligand isn't. A linear complex has the whole molecule's, if that is larger. Other forms, conformers and orbital degeneracy aren't counted. Solutes are at 1 mol/L, and water is the pure liquid.", "energies": "Final energies are single points by PySCF, in the def2-TZVPD basis with density fitting, in SMD's continuum of water at 25 °C, with SMD18's radii for Br and I and at least 2 Å for each metal. Elements past Kr have def2's scalar-relativistic core potentials, and there is no other relativity, no spin–orbit coupling and no counterpoise correction. The second continuum is C-PCM, with 1.2 times the van der Waals radii (1.32 Å for H, and at least 2.4 Å for metals) and no surface tensions. The values in a vacuum are on the same structures. There most ions with two or more negative charges don't bind their last electrons, which only the basis holds in. Open shells are unrestricted. Several fillings of the centre's open shell were tried where its levels lie close.", "water": "With outer waters, a water molecule's chemical potential is the step from (H₂O)₁₂ to (H₂O)₁₃, by the means of about 16 searches of each. Without them, it's that of one molecule in the continuum, at 55.34 mol/L.", "protons": "With outer waters, the proton's chemical potential is calculated, as the step from (H₂O)₁₂ to H⁺(H₂O)₁₂. Without them it isn't calculated: its hydration free energy is −1112.5 kJ/mol, which Tissandier and colleagues derived from measurements (as given by Kelly, Cramer and Truhlar, J. Phys. Chem. B 111, 408).", "electrons": "The electron is at the standard hydrogen electrode, with H₂ gas at 1 bar calculated in the same method.", "properties": "Charges, spins and Wiberg's bond orders are of ωB97M-V's orbitals in SMD, in intrinsic atomic orbitals that are built on the free atoms' Hartree–Fock orbitals. The frontier levels are that calculation's too, where the lowest empty one is often a diffuse state, and the dipole is about the centre of mass.", "tests": "Of 464 species that were searched again with twice the starts, 13 came out over 14 kJ/mol lower with outer waters, which is 2.5 powers of ten in a constant, and 13 as much higher. The largest fall was 25 kJ/mol. Of 925 searches of outer waters on ions that had several, 1 ended over 25 kJ/mol above their middle one, or the lower of two. Such a stray is left out, but wouldn't be noticed in a complex with a ligand, which nearly always has only one. In 189 reactions with no outer waters, ωB97M-V/def2-QZVPPD was 2.9 kJ/mol from the main method on average (4.2% of their free energies' mean size). In 189 reactions with no outer waters, ωB97M-V by Psi4 was 0.9 kJ/mol from the main method on average (1.3% of their free energies' mean size).", "runs": "The runs below include those on rival forms, whose warnings needn't apply to the forms that are used."}, "results": [{"model": "with 12 outer waters", "equation": "[Cu(C₂H₃O₂)₂(H₂O)₃] + e⁻ ⇌ [Cu(C₂H₃O₂)₂]⁻ + 3 H₂O", "known_error": "Against 76 potentials that were measured, or follow from measured constants, ωB97M-V's values with 12 outer waters were 0.20 V off on average (34% of their mean size), with a mean error of +0.12. The other methods' average misses were: PBE0-D3(BJ) 0.19, r²SCAN-D4 0.31, CCSD(T) 0.08 (on 12). Between like-charged cases that differ only in the ion or the ligand, the 104 changes were off by 35% of their measured mean size, and 96% of the 83 of 0.2 V or more had the right sign. Within one oxidation state, the 46 changes were off by 14% of their measured mean size, and 100% of the 35 of 0.2 V or more had the right sign. The check of ωB97M-V, whose marks were 0.3 V, 50% and 85%, was passed. For the 5 with this case's charges, the mean error was +0.05, with a standard deviation of 0.33. For the 12 with this ion, the mean error was −0.09, with a standard deviation of 0.09. Too few have this ligand to give an error for those.", "scatter": "Independent searches of one solute's outer waters scatter by about 6 kJ/mol, which here is a standard deviation of about 0.08 in the value.", "standard potential against the hydrogen electrode, in V": {"ωB97M-V": 0.08, "PBE0-D3(BJ)": 0.2, "r²SCAN-D4": -0.11}, "agreement": "The 3 methods differ in sign, and span 0.31. They share the structures and the model of the water, whose errors aren't in that spread."}, {"model": "with no outer waters", "equation": "[Cu(C₂H₃O₂)₂(H₂O)₃] + e⁻ ⇌ [Cu(C₂H₃O₂)₂]⁻ + 3 H₂O", "known_error": "Against 76 potentials that were measured, or follow from measured constants, ωB97M-V's values with no outer waters were 0.47 V off on average (83% of their mean size), with a mean error of +0.43. The other methods' average misses were: PBE0-D3(BJ) 0.36, r²SCAN-D4 0.27, LC-ωPBE-D3(BJ) 0.44, CCSD(T) 0.29 (on 12). Between like-charged cases that differ only in the ion or the ligand, the 104 changes were off by 29% of their measured mean size, and 99% of the 83 of 0.2 V or more had the right sign. Within one oxidation state, the 46 changes were off by 18% of their measured mean size, and 100% of the 35 of 0.2 V or more had the right sign. The check of ωB97M-V, whose marks were 0.3 V, 50% and 85%, was missed. For the 5 with this case's charges, the mean error was +0.32, with a standard deviation of 0.23. For the 12 with this ion, the mean error was +0.38, with a standard deviation of 0.18. Too few have this ligand to give an error for those.", "standard potential against the hydrogen electrode, in V": {"ωB97M-V": 0.45, "PBE0-D3(BJ)": 0.21, "r²SCAN-D4": -0.04, "LC-ωPBE-D3(BJ)": 0.51}, "agreement": "The 4 methods differ in sign, and span 0.55, or 122% of ωB97M-V's value. They share the structures and the model of the water, whose errors aren't in that spread.", "in_another_continuum": {"ωB97M-V in C-PCM": 0.32}}], "free_energy's_parts_kJ_per_mol, with H₂ as the reductant": {"ωB97M-V energy in a vacuum": 1422.1, "ωB97M-V SMD solvation": -238.5, "the protons' cited hydration": -1112.5, "B3LYP-D4 nuclear motion, with spin and symmetry": -114.5, "total with no outer waters": -43.4, "ωB97M-V change to the model with outer waters": 35.3, "total with 12 outer waters": -8.1}, "species": [{"species": "[Cu(C₂H₃O₂)₂(H₂O)₃]", "spin": "doublet", "spins_tried": ["doublet"], "ωB97M-V_⟨S²⟩": 0.752, "coordination_number": 5, "shape": "square pyramidal", "opposite_each_other": ["H₂O and H₂O", "carboxyl O of C₂H₃O₂ and carboxyl O of C₂H₃O₂"], "bonds_to_the_centre": [{"donor": "carboxyl O of C₂H₃O₂", "B3LYP-D4_lengths_Å": [1.968, 1.968], "ωB97M-V_bond_orders": [0.23, 0.23]}, {"donor": "H₂O", "B3LYP-D4_lengths_Å": [2.02, 2.025, 2.312], "ωB97M-V_bond_orders": [0.18, 0.18, 0.06]}], "ωB97M-V_charges_e": {"Cu": 1.42, "C₂H₃O₂, on average": -0.72, "H₂O, on average": 0.01}, "ωB97M-V_spin_on_the_centre": 0.76, "most_positive_proton": {"on": "O", "ωB97M-V_charge_e": 0.425, "B3LYP-D4_bond_length_Å": 0.971}, "ωB97M-V_levels_eV": {"highest filled": -10.258, "lowest empty": -0.519}, "ωB97M-V_dipole_D": 3.59, "ωB97M-V_SMD_solvation_energy_kJ_per_mol": -90.4, "B3LYP-D4_zero_point_energy_kJ_per_mol": 459.3, "symmetry_number": 2, "searched": {"relaxations by the learned potential": 440, "constitutions ranked by DFT": 55, "forms that DFT began to relax": 12}, "other_forms": [{"form": "[Cu(C₂H₃O₂)₂(H₂O)₄]", "spin": "doublet", "shape": "octahedral", "donors": {"carboxyl O of C₂H₃O₂": 2, "H₂O": 4}, "free_energy_above_it_with_no_outer_waters_kJ_per_mol": {"ωB97M-V": 8.8, "PBE0-D3(BJ)": 13.6, "r²SCAN-D4": 9.9, "LC-ωPBE-D3(BJ)": 15.6}}, {"form": "[Cu(C₂H₃O₂)₂(H₂O)₂]", "spin": "doublet", "shape": "square pyramidal", "donors": {"carboxyl O of C₂H₃O₂": 3, "H₂O": 2}, "free_energy_above_it_with_no_outer_waters_kJ_per_mol": {"ωB97M-V": -2.6, "PBE0-D3(BJ)": -1.0, "r²SCAN-D4": -1.5, "LC-ωPBE-D3(BJ)": -5.0}}], "B3LYP-D4_harmonic_wavenumbers_cm⁻¹": "23i 21 26 38 41 66 78 84 91 110 116 174 181 199 200 211 273 288 315 328 335 389 420 444 462 526 536 615 616 657 671 678 680 932 937 1020 1024 1033 1046 1046 1058 1340 1342 1404 1405 1421 1423 1434 1438 1537 1544 1577 1600 1605 2917 2956 3046 3046 3128 3128 3165 3165 3761 3787 3788 3839", "B3LYP-D4_atoms_Å": "Cu 0.000 0.000 0.000; O 0.361 1.835 -0.615; C -0.071 2.460 -1.650; C 0.428 3.876 -1.815; O -0.851 1.961 -2.497; H -0.046 4.367 -2.673; H 1.520 3.855 -1.960; H 0.230 4.448 -0.896; O -0.520 -1.767 0.694; C -0.079 -2.385 1.729; C -0.549 -3.812 1.889; O 0.699 -1.877 2.572; H -0.224 -4.232 2.848; H -0.138 -4.417 1.065; H -1.646 -3.853 1.810; O -1.077 -0.449 -1.649; O 2.012 -0.789 -0.820; O 0.708 0.577 1.807; H 2.440 -1.391 -0.191; H 0.853 -0.317 2.254; H -1.142 0.451 -2.108; H 2.652 -0.071 -0.948; H -1.980 -0.733 -1.435; H 1.573 1.012 1.736", "forms_compared_with_outer_waters": {"about": "Each is from its own search, and as DFT left it. Their free energies are by ωB97M-V and the learned potential's vibrations, and are unsure by about 10 kJ/mol. ", "forms": [{"form": "[Cu(C₂H₃O₂)₂(H₂O)₃]", "spin": "doublet", "shape": "square pyramidal", "donors": {"carboxyl O of C₂H₃O₂": 2, "H₂O": 3}, "free_energy_kJ_per_mol": 0}, {"form": "[Cu(C₂H₃O₂)₂(H₂O)₄]", "spin": "doublet", "shape": "octahedral", "donors": {"carboxyl O of C₂H₃O₂": 2, "H₂O": 4}, "free_energy_kJ_per_mol": 3}]}, "its_clusters_with_outer_waters": [{"hydrogen_bonds_given_to_the_outer_waters": 4, "hydrogen_bonds_taken_from_them": 6, "ωB97M-V_charge_on_them_e": 0.01, "B3LYP-D4_bonds_to_the_centre_Å": {"carboxyl O of C₂H₃O₂": [2.01, 2.025], "H₂O": [1.973, 1.992, 2.291]}, "ωB97M-V_chemical_potential_less_that_with_no_outer_waters_kJ_per_mol": -7.6}], "the_first_cluster's_B3LYP-D4_atoms_Å": "Cu 0.000 0.000 0.000; O 0.062 1.967 -0.475; C -0.220 2.553 -1.575; C -0.243 4.060 -1.570; O -0.450 1.930 -2.650; H -0.669 4.448 -2.502; H 0.792 4.423 -1.465; H -0.811 4.430 -0.705; O -0.622 -1.801 0.640; C -0.433 -2.387 1.767; C -1.047 -3.755 1.925; O 0.259 -1.901 2.696; H -1.269 -3.961 2.980; H -0.307 -4.496 1.579; H -1.950 -3.862 1.309; O -0.810 -0.489 -1.731; O 2.076 -0.790 -0.559; O 0.619 0.534 1.817; H 2.432 -1.349 0.181; H 0.637 -0.333 2.311; H -0.770 0.346 -2.267; H 2.710 -0.054 -0.697; H -1.770 -0.785 -1.697; H 1.544 0.891 1.771; O -3.300 -1.342 -1.776; H -3.664 -0.874 -2.566; H -3.138 -2.273 -2.060; O 0.000 -3.579 -1.444; H 0.540 -3.067 -2.087; H -0.265 -2.917 -0.767; O 2.033 0.864 -3.540; H 1.937 -0.110 -3.472; H 1.142 1.211 -3.334; O -4.227 0.118 -3.932; H -4.133 -0.371 -4.763; H -3.661 0.922 -4.044; O 3.486 1.477 -1.294; H 4.423 1.397 -1.528; H 2.988 1.334 -2.142; O 1.028 3.717 1.561; H 0.599 3.141 0.893; H 1.843 3.222 1.764; O -2.568 -3.943 -2.398; H -2.547 -4.132 -3.348; H -1.620 -3.872 -2.128; O -2.704 2.402 -4.138; H -2.456 2.632 -5.046; H -1.849 2.303 -3.656; O 2.040 -4.693 0.083; H 2.722 -5.020 -0.523; H 1.316 -4.358 -0.501; O 3.051 1.708 1.495; H 3.240 1.670 0.532; H 3.832 1.335 1.931; O 1.762 -1.947 -2.948; H 2.550 -2.447 -3.208; H 1.964 -1.585 -2.042; O 2.867 -2.434 1.436; H 2.146 -2.260 2.069; H 2.605 -3.279 0.993"}, {"species": "[Cu(C₂H₃O₂)₂]⁻", "spin": "singlet", "coordination_number": 2, "shape": "linear", "bonds_to_the_centre": [{"donor": "carboxyl O of C₂H₃O₂", "B3LYP-D4_lengths_Å": [1.879, 1.879], "ωB97M-V_bond_orders": [0.24, 0.24]}], "ωB97M-V_charges_e": {"Cu": 0.67, "C₂H₃O₂, on average": -0.83}, "ωB97M-V_levels_eV": {"highest filled": -8.734, "lowest empty": 0.915}, "ωB97M-V_dipole_D": 3.12, "ωB97M-V_SMD_solvation_energy_kJ_per_mol": -236.5, "B3LYP-D4_zero_point_energy_kJ_per_mol": 262.8, "symmetry_number": 2, "searched": {"relaxations by the learned potential": 440, "constitutions ranked by DFT": 18, "forms that DFT began to relax": 11}, "other_forms": [{"form": "[Cu(C₂H₃O₂)₂(H₂O)]⁻", "spin": "singlet", "shape": "T-shaped", "donors": {"carboxyl O of C₂H₃O₂": 2, "H₂O": 1}, "free_energy_above_it_with_no_outer_waters_kJ_per_mol": {"ωB97M-V": 23.6, "PBE0-D3(BJ)": 22.8, "r²SCAN-D4": 20.5, "LC-ωPBE-D3(BJ)": 26.6}}], "B3LYP-D4_harmonic_wavenumbers_cm⁻¹": "7 16 35 45 54 89 96 166 173 247 343 517 549 612 614 674 687 939 940 1022 1024 1042 1044 1333 1335 1402 1404 1412 1413 1426 1428 1595 1599 3043 3043 3123 3123 3159 3160", "B3LYP-D4_atoms_Å": "Cu 0.000 0.000 0.000; O -1.307 0.234 -1.329; C -1.027 0.205 -2.590; C -2.214 0.392 -3.512; O 0.120 0.032 -3.043; H -1.904 0.415 -4.564; H -2.739 1.326 -3.259; H -2.927 -0.434 -3.359; O 1.275 -0.142 1.373; C 1.322 -1.164 2.163; C 2.424 -1.119 3.201; O 0.537 -2.129 2.097; H 2.333 -0.200 3.800; H 3.401 -1.082 2.695; H 2.386 -1.995 3.861", "forms_compared_with_outer_waters": {"about": "Each is from its own search, and as DFT left it. Their free energies are by ωB97M-V and the learned potential's vibrations, and are unsure by about 10 kJ/mol. ", "forms": [{"form": "[Cu(C₂H₃O₂)₂]⁻", "spin": "singlet", "shape": "linear", "donors": {"carboxyl O of C₂H₃O₂": 2}, "free_energy_kJ_per_mol": 0}, {"form": "[Cu(C₂H₃O₂)₂(H₂O)₂]⁻", "spin": "singlet", "shape": "tetrahedral", "donors": {"carboxyl O of C₂H₃O₂": 2, "H₂O": 2}, "free_energy_kJ_per_mol": 1}]}, "its_clusters_with_outer_waters": [{"hydrogen_bonds_given_to_the_outer_waters": 0, "hydrogen_bonds_taken_from_them": 6, "ωB97M-V_charge_on_them_e": -0.37, "B3LYP-D4_bonds_to_the_centre_Å": {"carboxyl O of C₂H₃O₂": [1.884, 1.887]}, "ωB97M-V_chemical_potential_less_that_with_no_outer_waters_kJ_per_mol": -6.5}], "the_first_cluster's_B3LYP-D4_atoms_Å": "Cu 0.000 0.000 0.000; O -1.335 0.796 -1.070; C -1.221 0.928 -2.344; C -2.344 1.650 -3.045; O -0.222 0.522 -2.984; H -2.406 1.354 -4.100; H -2.123 2.731 -3.004; H -3.302 1.480 -2.537; O 1.352 -0.765 1.066; C 1.250 -0.954 2.334; C 2.479 -1.469 3.037; O 0.205 -0.695 2.974; H 3.095 -0.597 3.317; H 3.078 -2.108 2.375; H 2.210 -2.006 3.955; O -1.247 3.176 0.471; H -1.468 2.404 -0.088; H -1.079 2.788 1.359; O 3.578 -0.334 -0.446; H 2.849 -0.590 0.169; H 3.823 -1.155 -0.900; O 0.169 -0.372 5.681; H 0.200 -0.574 4.711; H -0.381 -1.069 6.068; O 1.637 3.070 -5.958; H 1.062 2.277 -5.873; H 2.354 2.923 -5.301; O -0.560 1.984 2.896; H -0.742 2.155 3.851; H -0.423 1.013 2.843; O 1.438 3.494 -0.317; H 1.665 2.763 -0.938; H 0.476 3.398 -0.131; O -0.864 2.170 5.636; H -1.786 2.161 5.936; H -0.547 1.239 5.749; O 3.643 2.626 -4.042; H 3.159 2.161 -3.313; H 4.282 1.975 -4.372; O 2.220 1.454 -2.039; H 2.707 0.774 -1.512; H 1.401 1.018 -2.367; O -0.016 0.823 -5.677; H -0.116 0.692 -4.699; H 0.432 0.023 -5.992; O 2.082 2.623 2.229; H 1.168 2.412 2.530; H 1.950 2.939 1.303; O 3.095 4.616 3.800; H 3.884 4.242 4.219; H 2.742 3.886 3.231"}], "run_times": ["a search by a learned potential (OrbMol-v2, with a cheap continuum), with single points and forces by B3LYP-D4 in C-PCM water in PySCF, 4 runs (21 to 27 atoms): 175 to 1,011 s each on 16 vCPUs (AMD EPYC, Intel Xeon).", "relaxation of the likeliest forms by B3LYP-D4 in C-PCM water, in PySCF, 2 runs (24 to 27 atoms): 320 to 943 s each on 16 vCPUs (AMD EPYC, Intel Xeon).", "a search by a learned potential (OrbMol-v2, with a cheap continuum), with single points by B3LYP-D4 in C-PCM water in PySCF (3 atoms): 18 s on 8 vCPUs (AMD EPYC).", "relaxation of the likeliest forms by B3LYP-D4 in C-PCM water, in PySCF (3 atoms): 17 s on 4 vCPUs (AMD EPYC).", "vibrations by B3LYP-D4 in C-PCM water, in PySCF, 2 runs (2 to 3 atoms): 5 to 7 s each on 4 vCPUs (AMD EPYC).", "def2-TZVPD single points in PySCF, in four functionals in SMD water, and in ωB97M-V also in C-PCM and a vacuum, 12 runs (2 to 24 atoms): 5 to 1,776 s each on 4 vCPUs (AMD EPYC, Intel Xeon).", "def2-TZVPD single points in PySCF, in four functionals in SMD water, and in ωB97M-V also in C-PCM and a vacuum (27 atoms): 1,501 s on 8 vCPUs (AMD EPYC).", "vibrations by B3LYP-D4 in C-PCM water, in PySCF, 5 runs (15 to 27 atoms): 194 to 1,110 s each on 16 vCPUs (AMD EPYC, Intel Xeon).", "a search of outer waters by a learned potential (OrbMol-v2, with a cheap continuum), 4 runs (51 to 63 atoms): 529 to 1,603 s each on 32 vCPUs (AMD EPYC, Intel Xeon).", "relaxation with outer waters by B3LYP-D4 in C-PCM water, in PySCF, 2 runs (60 to 63 atoms): 1,332 to 1,492 s each on 32 vCPUs (AMD EPYC, Intel Xeon).", "def2-TZVPD single points in PySCF, in three functionals in SMD water, 3 runs (57 to 63 atoms): 859 to 1,680 s each on 32 vCPUs (AMD EPYC).", "vibrations with outer waters by B3LYP-D4 in C-PCM water, in PySCF, 7 runs (51 to 60 atoms): 1,600 to 1,872 s each on 32 vCPUs (AMD EPYC).", "relaxation of the likeliest forms by B3LYP-D4 in C-PCM water, in PySCF, 2 runs (18 to 21 atoms): 490 to 609 s each on 8 vCPUs (Intel Xeon).", "a search for forms with more bound waters by a learned potential (OrbMol-v2, with a cheap continuum), with single points by B3LYP-D4 in C-PCM water in PySCF (21 atoms): 70 s on 8 vCPUs (Intel Xeon).", "relaxation with outer waters by B3LYP-D4 in C-PCM water, in PySCF, 2 runs (51 to 57 atoms): 747 to 1,514 s each on 16 vCPUs (AMD EPYC).", "def2-TZVPD single points in PySCF, in three functionals in SMD water (51 atoms): 1,385 s on 16 vCPUs (AMD EPYC).", "relaxation by B3LYP-D4 in C-PCM water, in PySCF (2 atoms): 17 s on 4 vCPUs (AMD EPYC)."]}